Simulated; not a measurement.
{"formula": "TiIr6Ga5", "space_group": "Immm", "property": "plasma frequency and Fermi velocity", "method": {"name": "r²SCAN", "program": "The DFT code and BoltzTraP2 26.3.1", "known_error": "In our tests on 28 metals, its plasma frequencies missed the measured ones by 13% in the median and were mostly too high, most of all in the magnets Fe and FeSn, at 1.7 and 2.6 times the measured."}, "notes": ["BoltzTraP2 interpolated the bands from 210 irreducible k-points. The sums over the Fermi surface are at 300 K, without spin–orbit coupling. The plasma frequency is Drude's, unscreened. All electrons are taken to have one mean free path λ, which isn't calculated. Correlations that make electrons heavier are left out."], "structure": {"cell": {"a": 4.132, "b": 6.578, "c": 12.385}, "sites": [["Ti", "2a", 0, 0, 0], ["Ir", "4h", 0, 0.2428, 0.5], ["Ir", "8l", 0, 0.252, 0.1676], ["Ga", "2d", 0.5, 0, 0.5], ["Ga", "4i", 0, 0, 0.3316], ["Ga", "4j", 0.5, 0, 0.1616]], "relaxed_in": "r²SCAN", "starting_structure": "a calculated one from the Alexandria database"}, "values": {"plasma_frequency_eV": 4.03, "rms_fermi_velocity_1e5_m_per_s": 5.62, "resistivity_times_mean_free_path_1e-16_ohm_m2": 17.8, "lowest_plasma_frequency_eV": 2.78, "highest_plasma_frequency_eV": 5.59, "resistivity_times_mean_free_path_along_best_axis_1e-16_ohm_m2": 9.5, "resistivity_times_mean_free_path_along_worst_axis_1e-16_ohm_m2": 34.8}, "ground_state": {"method": "r²SCAN", "program": "dft", "energy_above_hull_meV_per_atom": 34, "magnetic_order": "none"}, "notes_on_the_results": {"notes": ["The plasma frequency is 5.59 eV along b, 3.11 along a and 2.78 along c, with a root mean square of 4.03. On their own k-mesh, these sums have 0.28 states per eV and atom at the Fermi level.", "The resistivity times λ is 9.50 × 10⁻¹⁶ Ω m² along b, 29.3 along a and 34.8 along c, with a harmonic mean of 17.8."]}, "run_times": {"this_property": ["r²SCAN single point with band energies, 3 runs (12 atoms, 300 k-points): from 8 s (bands at 93 k-points) to 19 s (bands at 320 k-points) on 16 vCPUs (AMD EPYC), summing to 36 s.", "BoltzTraP2, band interpolation and Boltzmann transport, 2 runs (12 atoms, 5 bands): 5 s (93 irreducible k-points) and 5 s (210 irreducible k-points) on 4 vCPUs (AMD EPYC).", "Together these used 10 vCPU-minutes."]}}